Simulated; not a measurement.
{"formula": "KAcSeS", "space_group": "R3m", "property": "effective masses", "method": {"name": "r²SCAN+rVV10 without spin–orbit coupling or phonons, as the bare bands' conductivity masses, averaged over each edge's carriers at 300 K", "program": "The DFT code and BoltzTraP2 26.3.1", "known_error": "In our tests against HSE06 with spin–orbit coupling, r²SCAN's mean masses were 8% off for the electrons of 12 semiconductors and 13% off for the holes of nine, which were mostly too light."}, "notes": ["A carrier's mass is the harmonic mean over directions.", "The distance to the next band is the least at one k-point, among the states within 0.1 eV of the edge.", "Spin–orbit coupling on its heavy atoms can change the masses markedly.", "Spin–orbit coupling splits a degenerate valence top, and can make the holes' density-of-states mass lighter.", "Coordinates of k are in the reciprocal axes of the conventional cell.", "The remaining notes are on the crystal's structure and ground state.", "The gap in r²SCAN+rVV10 is typically 20 to 30% too narrow, by our tests.", "With spin–orbit coupling a gap in r²SCAN+rVV10 is usually too narrow, so it needn't be nearer the real one than the gap without."], "structure": {"cell": {"a": 4.48, "c": 22.297}, "sites": [["K", "3a", 0, 0, 0], ["Ac", "3a", 0, 0, 0.4951], ["Se", "3a", 0, 0, 0.2397], ["S", "3a", 0, 0, 0.7595]], "relaxed_in": "r²SCAN+rVV10", "starting_structure": "a calculated one from the Alexandria database"}, "values": {"electron_mass_mₑ": 0.58, "electron_masses_by_direction_mₑ": {"in the ab plane": 0.56, "along c": 0.63}, "electron_density_of_states_mass_mₑ": 1.4, "effective_density_of_conduction_states_at_300_K_per_cm3": 4.2e+19, "conduction_bottom_at": "zone-boundary point k = (0, 0.5, 1)", "distance_to_the_next_conduction_band_eV": 1.98, "hole_mass_mₑ": 1.7, "hole_masses_by_direction_mₑ": {"in the ab plane": 1.4, "along c": 3.7}, "hole_density_of_states_mass_mₑ": 2.7, "effective_density_of_valence_states_at_300_K_per_cm3": 1.1e+20, "valence_top_at": "Γ", "distance_to_the_next_valence_band_eV": 0.0}, "ground_state": {"method": "r²SCAN+rVV10", "program": "dft", "energy_above_hull_meV_per_atom": 3, "magnetic_order": "none"}, "notes_on_the_results": {"notes": ["Two bands meet at the valence top, to within 5 meV."]}, "run_times": {"this_property": ["r²SCAN+rVV10 single point with band energies, 4 runs (4 atoms, 75 k-points): from 30 s (bands at 39 k-points) to 71 s (bands at 294 k-points) on 4 vCPUs (Intel Xeon), summing to 3.4 min.", "r²SCAN+rVV10 single point with band energies, 2 runs (4 atoms, 75 k-points, bands at 320 k-points): 21 to 40 s each on 16 vCPUs (Intel Xeon).", "BoltzTraP2, band interpolation and Boltzmann transport (4 atoms, 4 bands, 606 irreducible k-points): 30 s on 4 vCPUs (AMD EPYC).", "Together these used 32 vCPU-minutes."]}}